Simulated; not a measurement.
{"formula": "La4N2Se3", "space_group": "C2/c", "property": "point defect", "of": {"defect": "As on Se's site", "site": ["Se", "8f", 0.1162, 0.1308, 0.5356]}, "method": {"name": "r²SCAN+rVV10 supercell at one k-point, searched from several starting structures in PBEsol, relaxed in VASP, given its energies by single points in our DFT code, corrected for its size, and set against HSE06's band edges", "program": "VASP 6.6.1 for the supercells' structures, with our DFT code for their energies, our DFT code for the band edges and the permittivity, and pydefect 0.10.1 for the correction", "known_error": "Twenty-four acceptors' levels were 0.26 eV from measured ones on average, and mostly too deep; formation energies were 0.5 eV off for Schottky and Frenkel pairs, nearly all in halides, and a like calculation of neutral oxygen vacancies was 0.8 eV off. All those tests but the oxygen vacancies' had VASP's energies for the supercells, and not our DFT code's. The cells weren't relaxed again in our DFT code, which would usually change the energies only slightly. A capture's relaxation and emission peak are more sensitive to that."}, "notes": ["Only the nearest neighbours are listed, so longer bonds may be left out.", "The remaining notes are on the crystal's structure and ground state.", "The gap in r²SCAN+rVV10 is typically 20 to 30% too narrow, by our tests."], "caution": "Some of these results are doubtful; see the notes after them.", "structure": {"cell": {"a": 13.347, "b": 10.342, "c": 6.57, "beta": 89.96}, "sites": [["La", "8f", 0.1255, 0.1816, 0.0295], ["La", "8f", 0.1647, 0.422, 0.5741], ["N", "8f", 0.2058, 0.3745, 0.9164], ["Se", "4e", 0, 0.4031, 0.25], ["Se", "8f", 0.1162, 0.1308, 0.5356]], "relaxed_in": "r²SCAN+rVV10", "starting_structure": "a calculated one from the Materials Project"}, "values": {"host_band_gap_eV": 2.39, "stable_charges": [1, 0, -1], "transition_levels": [{"charges": "+1/0", "above_valence_band_eV": null, "below_conduction_band_eV": null}, {"charges": "0/-1", "above_valence_band_eV": 0.96, "below_conduction_band_eV": 1.42}], "formation_energy_with_fermi_level_at_valence_band_top_eV": {"+1": null, "0": 1.29, "-1": 2.25}, "formation_energy_with_fermi_level_in_mid_gap_eV": 1.06, "growth_for_these_energies": {"favours_the_defect": "most", "chemical_potentials_from_elements_at_0_K_eV": {"As": -1.51, "Se": -2.92}, "in_equilibrium_with": ["N₂ gas at 1000 K and 1 bar", "solid LaN from our own calculations", "solid LaAs from the Materials Project"]}, "unpaired_electrons": {"+1": null, "0": 1, "-1": 0}, "capture_of_a_carrier": {"charge_before": 0, "captures": "electron", "zero_phonon_line_eV": 1.42, "relaxation_energy_eV": 0.46, "mean_phonon_energy_meV": 30, "huang_rhys_factor": 15.2, "classical_barrier_to_nonradiative_capture_eV": 0.52, "emission_peak_if_radiative_eV": 0.97, "emission_width_at_300_K_eV": 0.38}}, "ground_state": {"method": "r²SCAN+rVV10", "program": "our DFT code", "energy_above_hull_meV_per_atom": 0, "magnetic_order": "none"}, "notes_on_the_results": {"notes": ["Charges from +1 to −1 were calculated, in a supercell of 54 atoms whose images lie 10.3 Å apart. There, at one mean-value k-point, away from Γ, VASP relaxed ten defect structures with PBEsol, and then, with r²SCAN+rVV10, the best at each charge that the defect held. A relaxation stops, often at its first step in the second functional, once it is predicted to gain under 4 meV more in the first or 8 meV in the second, and that gain is counted. One that runs out of steps may have up to 50 meV left. The size correction (after Kumagai and Oba) uses a static permittivity of 15 to 23 by axis. Of two sites it is on the one that is lowest at a charge of −1, by 0.04 eV in PBEsol. Its other charges were started only there, and on another site its levels may differ.", "Aligned by the mean electrostatic potential, HSE06's valence-band top lies 0.33 eV below r²SCAN+rVV10's, and its conduction-band bottom 0.18 eV above r²SCAN+rVV10's, whose gap is 1.88 eV with the supercell's settings. Unless it is said below, a deep level stays put while those edges move, so its depth changes by that edge's shift.", "The formation energies and levels are from single points in our DFT code with r²SCAN+rVV10, at the same k-point, on the structures that VASP relaxed: the perfect cell's and the defect's at charges of +1, 0 and −1. The elements' energies are our DFT code's too, as the chemical potentials are. The structures, the spins, the orbitals that decide which states count and the relaxation that follows a capture are VASP's. So are r²SCAN's own gap and band edges above.", "At a charge of −1, it has 6 La at 3.01 to 3.27 Å, 1 N at 3.60 Å and 1 Se at 3.76 Å, where Se had 6 La at 3.06 to 3.37 Å, 1 N at 3.57 Å and 1 Se at 3.72 Å. At a charge of 0, with one unpaired electron and 52% of the atoms' spin on one As, it has 6 La at 3.07 to 3.35 Å, 1 N at 3.52 Å and 1 Se at 3.56 Å, where Se had 6 La at 3.06 to 3.37 Å, 1 N at 3.57 Å and 1 Se at 3.72 Å. At a charge of +1, it has 1 Se at 2.57 Å and 4 La at 3.05 to 3.23 Å, where Se had 6 La at 3.06 to 3.37 Å, 1 N at 3.57 Å and 1 Se at 3.72 Å (of which 2 La are now 3.59 to 3.67 Å away and 1 N is now 3.78 Å away), and lies 0.5 Å off the site.", "At a charge of 0 the defect can capture an electron from the conduction-band bottom, which frees 1.42 eV. The atoms then move, by 3.5 amu^½ Å in mass-weighted distance, and give 0.46 eV to phonons, so the emission peaks at 0.97 eV. Of that relaxation, 0.15 eV is the correction for the cell's size, mostly for the ions' polarisation beyond it. The motion and its forces are only those within the cell. By the forces that set off that motion, the phonons' mean energy is 30 meV, and so the Huang–Rhys factor is 15. That makes the band 0.27 eV wide at half its height in the cold, and 0.38 eV at 300 K. The two states' parabolas cross 0.52 eV up, which is the classical barrier to capture without light. Any error in HSE06's gap passes into these energies. Stiff modes rule the phonons' mean energy, so the Huang–Rhys factor is a lower bound. In our tests in GaN, this method's emission peaks were 0.15 to 0.9 eV too low.", "Much of the conduction-band bottom lies on La, whose 4f levels r²SCAN+rVV10 misplaces, so the defect's levels are less sure than usual.", "N₂ is taken as no richer than at 1000 K and 1 bar, and all else is at 0 K. With the Fermi level less than 0.13 eV below the conduction-band bottom its energy is below zero, so it would form until it had pushed the Fermi level back.", "Another form of this crystal is 2 meV per atom lower, so this one may be unstable to a distortion that this supercell can't hold.", "With two or more holes, this defect may have a lower structure than the search found, since the atoms around it can then bond or move in more ways than were tried. So the values that this is likeliest to change aren't given, and the others are for the structures that were found."]}, "run_times": {"this_property": ["Our DFT code, r²SCAN single point (18 atoms, 24 k-points): 17 s on 4 vCPUs (AMD EPYC).", "Our DFT code, r²SCAN single point (18 atoms, 90 k-points): 15 s on 16 vCPUs (AMD EPYC).", "Our DFT code, r²SCAN single point with band energies, 3 runs (18 atoms, 24 k-points): from 12 s (bands at 63 k-points) to 19 s (bands at 66 k-points) on 16 vCPUs, summing to 46 s.", "Our DFT code, r²SCAN single point with band energies (18 atoms, 24 k-points, bands at 15 k-points): 21 s on 4 vCPUs (AMD EPYC).", "Our DFT code, HSE06 single point with band energies (18 atoms, 36 k-points, bands at 5 k-points): 4.5 min on 32 vCPUs (AMD EPYC).", "Our DFT code, r²SCAN single point with band energies (18 atoms, 50 k-points, bands at 4 k-points): 31 s on 4 vCPUs (AMD EPYC).", "Our DFT code, r²SCAN DFPT Γ-point phonons, permittivity and Born charges with their ground state (18 atoms, 32 k-points, further k-points of its own for the field's response): 83 s on 16 vCPUs (AMD EPYC).", "pydefect, finite-size charge corrections, 11 runs: 2 to 3 s each on 4 vCPUs (AMD EPYC), summing to 27 s.", "Our DFT code, r²SCAN+rVV10 single point, 4 runs (54 atoms, 1 k-point): from 68 s (charged cell) to 3.4 min (spin-polarised) on 4 vCPUs (Intel Xeon), summing to 6.9 min.", "Our DFT code, r²SCAN+rVV10 single point with band energies (18 atoms, 50 k-points, bands at 4 k-points): 67 s on 4 vCPUs (Intel Xeon).", "Its runs, timed or not, include those on the perfect crystal, and any on an element, but not those behind its hull of competing phases."]}}